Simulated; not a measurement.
{"fragment": "Pt(CH3)2(CO)2", "formula": "PtC4H6O2", "face": "PtSi(011)", "about": "Part of a network of reactions for the thermal atomic layer deposition of PtSi on itself. The slab was cut from the crystal at rev-vdW-DF2's lattice (a = 5.657, b = 3.626, c = 5.967 Å), and is 8.2 Å thick, with its lowest 50% of atoms held and Si outermost. In rev-vdW-DF2 it had the lowest surface energy of 37 endings of 9 low-index faces that aren't polar, each in its smallest cell, at chemical potentials midway between those of the film's equilibria with its two neighbouring solids. In rev-vdW-DF2's tests of this slab with Cl, CO and an adatom, a finer k-mesh than the energies' moved an energy of adsorption by up to 0.02 eV (1.4%), and more held layers by 0.11 eV (9.7%), where the percentages are of those energies' mean size.", "method": "Plane-wave PAW DFT. rev-vdW-DF2 made the structures and vibrations, from starts that learned potentials proposed, and r²SCAN+rVV10, optB88-vdW and RPBE are single points on those structures. optB88-vdW is close kin to rev-vdW-DF2, so their agreement shows little, and RPBE has no dispersion, so it binds large fragments too weakly. A star marks what is adsorbed. Each fragment is alone in its cell on a clean face, where a film that grows is crowded and rough. Energies are electronic, with no zero-point energy unless they say so. The slab is Pt48Si48, with its lowest 48 atoms held, in a cell of 1.58 nm² by 25 Å, with a dipole correction. Its k-mesh is 2×2 shifted for structures and 2×2 shifted for energies, which are extrapolated from a Gaussian smearing of 0.2 eV. Each energy had a search for lower electronic states. rev-vdW-DF2's also tested for a magnet, and the other methods have spin only where it found one. Free molecules and solids were relaxed in rev-vdW-DF2 too, in cells and meshes of their own, and each method has one cutoff for them and the slab. Atoms count as bonded within 1.22 times the sum of their covalent radii plus 0.1 Å, and hollows of different stacking aren't told apart. Wavenumbers are with the slab held still, so by the reduced mass the stretch of a bond to one of its atoms is too low, by up to about half where that atom is much the lighter.", "search": "The learned potential PET-MAD relaxed 112 starts, which were made by bringing the free molecule down onto the face, and as that could put its centre on the slab, 72 more that were docked. It then tried 96 changes to the lowest. Another learned potential relaxed 144 more starts. DFT relaxed 5 of the proposed structures.", "known_errors": ["Against 9 binding energies of H, O and small molecules on Ru, Rh and Ir, derived from measurements, the mean absolute error was 0.33 eV (29% of the mean size) in rev-vdW-DF2, 0.49 (43%) in r²SCAN+rVV10, 0.33 (29%) in optB88-vdW and 0.29 (25%) in RPBE. In rev-vdW-DF2, all of them were too strong. RPBE's error is mostly that of NH₃ and two alkanes, which it binds too weakly or not at all. In rev-vdW-DF2, 7 differences between them of over 0.2 eV (0.61 on average) were 25% off, and 100% had the right sign. So rev-vdW-DF2 missed our pass mark (0.2 eV and 25%, with differences under 50% off and 85% right in sign). Trends between faces are barely tested. No measured case had a halogen, a precursor or a large ligand, or was on Mo or a compound.", "In all 26 whole reactions that were checked against tabulated enthalpies (of metal halides, carbonyls and RuO₄), all four methods put the way from the gaseous precursor to the film too far uphill, by a mean 1.6 to 1.9 eV a molecule (47% to 57% of the mean size). Their spread doesn't show this error, and how it's shared among the steps is unknown.", "A random 75 early fragments were searched again, about three times as hard and from another seed. In rev-vdW-DF2 that found a state over 0.1 eV lower (3% of a mean formation energy) in 6 of them, by at most 0.8 eV. The larger ones among them had had about 50 to 65 starts on PET-MAD, where later ones have 112."], "first_starts_that_became_something_else_on_PET-MAD": {"Pt(CH3)(CO)2* + CH3*": 23}, "adsorption_energy_eV": {"reaction": "Pt(CH3)2(CO)2(g) → Pt(CH3)2(CO)2*", "rev-vdW-DF2": -1.35, "r²SCAN+rVV10": -1.64, "optB88-vdW": -1.43, "RPBE": -0.2, "range": "1.44 eV, 125% of their mean size (0.29 eV without RPBE)", "signs": "agree"}, "formation_energy_eV": {"reaction": "Pt(solid) + 4 CH4(g) + 2 H2O(g) → Pt(CH3)2(CO)2* + 7 H2(g)", "rev-vdW-DF2": 4.94, "r²SCAN+rVV10": 5.37, "optB88-vdW": 4.64, "RPBE": 5.93, "range": "1.29 eV, 25% of their mean size (0.73 eV without RPBE)", "signs": "agree"}, "desorption": {"about": "Whole, by detailed balance with an ideal gas, assuming that every collision sticks with no barrier, on 15 sites a nm². It may react sooner. The adsorbate's atoms vibrate harmonically on a rigid slab, with imaginary modes and those under 50 cm⁻¹ raised to that, which understates the entropy of what is loosely bound.", "°C": [200, 300, 400], "rev-vdW-DF2_zero_point_change_on_adsorbing_eV": -0.01, "free_energy_of_adsorption_at_10_Pa_eV": {"rev-vdW-DF2": [0.03, 0.31, 0.59], "r²SCAN+rVV10": [-0.26, 0.02, 0.3], "optB88-vdW": [-0.05, 0.23, 0.5]}, "log10_rate_constant_per_s": {"rev-vdW-DF2": [4.1, 6.4, 8.0], "r²SCAN+rVV10": [0.9, 3.8, 5.8], "optB88-vdW": [3.1, 5.6, 7.4], "range": [3.2, 2.6, 2.2]}, "unbound_at_this_structure_or_too_weakly_bound_for_a_rate_in": ["RPBE"]}, "in_rev-vdW-DF2": {"bonded": "Pt to 1 Si; C to 1 Si", "bonds_to_the_slab_Å": {"Pt1–Si(s)": [2.36], "C10–Si(s)": [2.02]}, "own_bonds_Å": {"Pt1–C2": 2.09, "Pt1–C6": 2.14, "Pt1–C10": 2.18, "C10–O11": 1.19, "Pt1–C12": 1.96, "C12–O13": 1.15}, "bader_charge_e": -0.89, "bader_charges_e": {"Pt1": 0.1, "C2": -0.17, "C6": -0.15, "C10": 0.45, "O11": -1.07, "C12": 1.03, "O13": -1.1}, "work_function_eV": {"clean": 5.07, "with_it": 5.02}, "largest_move_of_a_slab_atom_Å": 0.12, "wavenumbers_cm-1": "25 33 45 62 79 81 92 110 121 139 179 208 268 276 386 424 439 455 479 502 532 740 782 810 843 1170 1216 1382 1401 1405 1423 1717 2035 2915 2940 3002 3026 3028 3048", "poses_and_their_eV_above_it_on_the_structures_mesh": [["Pt to 1 Si; C to 1 Si", 0.0], ["Pt to 1 Si; C to 1 Si", 0.08], ["Pt to 1 Si", 0.16]], "structure_Å": "Pt1 0.00 0.00 2.21; C2 1.99 -0.61 2.44; H3 2.71 0.18 2.19; H4 2.07 -0.83 3.52; H5 2.23 -1.51 1.86; C6 0.64 1.84 3.09; H7 -0.02 2.68 2.82; H8 1.66 2.07 2.77; H9 0.61 1.69 4.18; C10 -0.44 -2.12 1.92; O11 -0.59 -2.76 2.91; C12 -1.86 0.58 2.32; O13 -2.93 0.95 2.52; Si(s) 0.50 0.48 -0.05; Si(s) -0.63 -2.73 0.00"}, "run_times": ["a search for a fragment's poses with the learned potential PET-MAD (109 atoms): 2,418 s on 16 vCPUs (Intel Xeon).", "relaxations with a learned potential, and not DFT (109 atoms): 38 s on one shared H100.", "rev-vdW-DF2 relaxation of a slab, 6 runs (96 to 109 atoms): 43 to 1,013 s each on 16 vCPUs (AMD EPYC, Intel Xeon).", "rev-vdW-DF2 single point on a slab, with a search for lower electronic states, 3 runs (96 to 109 atoms): 25 to 318 s each on 16 vCPUs (AMD EPYC).", "r²SCAN+rVV10 single point on a slab, with a search for lower electronic states, 2 runs (96 to 109 atoms): 137 to 334 s each on 16 vCPUs (AMD EPYC, Intel Xeon).", "optB88-vdW single point on a slab, with a search for lower electronic states, 2 runs (96 to 109 atoms): 42 to 149 s each on 16 vCPUs (AMD EPYC, Intel Xeon).", "RPBE single point on a slab, with a search for lower electronic states, 2 runs (96 to 109 atoms): 25 to 48 s each on 16 vCPUs (AMD EPYC).", "rev-vdW-DF2 force constants of an adsorbate by finite differences in the DFT code, 3 runs (109 atoms): 487 to 1,214 s each on 16 vCPUs (AMD EPYC, Intel Xeon)."]}